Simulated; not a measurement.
{"formula": "NH6AsO4", "space_group": "I-42d", "property": "the electronic and static permittivities, Born charges and optical vibrations at Γ", "method": {"name": "the dielectric response, starting from the crystal as relaxed in r²SCAN", "program": "our DFT code", "run_in": "r²SCAN", "as_run": ["Our DFT code calculated the response to a field and the vibrations at Γ by perturbation theory in r²SCAN, for the relaxed crystal."], "by_quantity": ["birefringence: r²SCAN, of the electrons alone, at long wavelengths; in size", "refractive index: r²SCAN, of the electrons alone, at long wavelengths"], "in_general": "Perturbation theory gives the electronic permittivity and, except in most magnets, the Born charges. Where it can't take the ground state's functional, another stands in. Harmonic vibrations give the ions' part. Against measurements, r²SCAN's electronic permittivity was typically 5% off (HSE06's 2%), at worst 31% high or 66% low, and the top frequency 3%. Across 120 crystals, r²SCAN's static permittivity was typically 4% off below 20, and 21% above. Our DFT code gives the electrons' response and force constants. A repeat uses VASP. Our own scripts take slopes where runs give only forces or Berry phases, impose symmetry and sum rules, find the modes, and apply Gonze and Lee's formulas.", "caveats": ["In the real crystal, the H of each of the shortest hydrogen bonds lies in one of two places at random. Here it lies midway between them."]}, "notes": ["Our DFT code calculated the response to a field and the vibrations at Γ by perturbation theory in r²SCAN, for the relaxed crystal."], "caution": "Some of these results are doubtful; see the notes after them.", "structure": {"cell": {"a": 7.583, "c": 7.797}, "sites": [["N", "4a", 0, 0, 0], ["H", "8d", 0.3452, 0.25, 0.125], ["H", "16e", 0.0194, 0.6104, 0.3245], ["As", "4b", 0, 0, 0.5], ["O", "16e", 0.0916, 0.6604, 0.8718]], "relaxed_in": "r²SCAN", "starting_structure": "a calculated one from the Materials Project"}, "values": {"electronic_permittivity": 2.47, "static_permittivity": null, "refractive_index": 1.571, "birefringence": 0.088, "lowest_optical_vibration_at_Γ_in_cm⁻¹": -714, "highest_vibration_at_Γ_without_the_longitudinal_shift_in_cm⁻¹": 3287, "highest_vibration_at_Γ_with_the_longitudinal_shift_in_cm⁻¹": 3333}, "notes_on_the_results": {"notes": ["Electronic permittivity ε∞, with the ions held: 2.56 in the plane of a and b and 2.29 along c, with a mean of 2.47. Well below the gap and above the vibrations, the mean gives a refractive index of 1.571, and the birefringence is 0.088, with the lower index for a field along c.", "Born charges in e, as means over directions: N −0.72, H1 +1.07 (principal values +0.18, +0.19 and +2.85), H2 +0.52 (principal values +0.22, +0.29 and +1.05), As +3.14, O −1.66 (principal values −2.57, −1.53 and −0.88).", "The static permittivity is too unsure to count as a result. A vibration at Γ is imaginary, at 714i cm⁻¹, so in r²SCAN the crystal would distort, unless zero-point motion or heat holds it. The ions' response holds only at a minimum. Moving the atoms along the vibration at 714i cm⁻¹ would lower the space group to Cc or C2, or further, depending on how its components are combined. From the electrons and the real vibrations alone, the static permittivity would be 8.76 in the plane of a and b and 4.59 along c, with a mean of 7.37.", "Optical vibrations at Γ, without the longitudinal shift, run from 714i to 3287 cm⁻¹, and number 69. Other imaginary ones lie at 713i cm⁻¹. The lowest one's kinetic energy is 75% H, 13% O and 11% As, and the highest one's 91% H. With the field that a long polar wave brings, the highest frequency in any direction is 3333 cm⁻¹.", "By site, the lowest vibration's kinetic energy is 73% H1, 13% O and 11% As."], "on_the_method": {"caveats": ["The static permittivity is too unsure to count as a result. A vibration at Γ is imaginary, at 714i cm⁻¹, so in r²SCAN the crystal would distort, unless zero-point motion or heat holds it.", "Other imaginary ones lie at 713i cm⁻¹."]}}, "run_times": {"this_calculation": ["Our DFT code, r²SCAN DFPT Γ-point phonons, permittivity and Born charges with their ground state (24 atoms, 45 k-points, 144-point k-mesh for the field's response in a reduced basis, 240-point k-mesh for the sum of the electric susceptibility): 4.0 min on 16 vCPUs (AMD EPYC)."]}}